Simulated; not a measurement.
{"formula": "Sr2La3CuFe4O15", "space_group": "R-3m", "property": "band gap", "method": {"name": "HSE06, without phonons or spin–orbit coupling", "program": "dft", "known_error": "In our tests HSE06 and r²SCAN disagreed on which magnets are half-metals, as on Co₂MnSi and Co₂FeSi, and we have no test of one spin's gap against measurement."}, "notes": ["HSE06 exaggerates a metal's splitting of the spins, and can make a half-metal of one that really has no such gap, or no moments.", "The calculation keeps the crystal's symmetry, so it could miss a gap that needs orbitals or charges to order, or atoms to pair.", "The remaining notes are on the crystal's structure and ground state.", "r²SCAN binds monovalent Cu in oxides too weakly against divalent Cu and the metal, by about 0.1 eV for each Cu atom in our test against measurement. So it makes Cu₂O unstable against CuO and Cu, though the real one is stable.", "r²SCAN+U can choose the wrong magnetic order, or give one to a crystal that really has none."], "caution": "The crystal's structure or ground state is in some doubt; see the notes after the results.", "structure": {"cell": {"a": 5.485, "c": 33.543}, "sites": [["Sr", "6c", 0, 0, 0.401], ["La", "3a", 0, 0, 0], ["La", "6c", 0, 0, 0.1987], ["Cu", "3b", 0, 0, 0.5], ["Fe", "6c", 0, 0, 0.1003], ["Fe", "6c", 0, 0, 0.2999], ["O", "9e", 0.5, 0, 0], ["O", "18h", 0.1624, 0.8376, 0.1342], ["O", "18h", 0.1669, 0.8331, 0.934]], "relaxed_in": "r²SCAN+U (U = 2.5 eV on Fe)", "starting_structure": "a calculated one from the Materials Project"}, "values": {"band_gap_eV": 0.0, "gap_of_one_spin_eV": 2.8, "sizes_of_the_largest_moments_within_atomic_spheres_μB": {"Fe": 3.72, "Cu": 0.96, "O": 0.1}}, "ground_state": {"method": "r²SCAN+U", "program": "dft", "energy_above_hull_meV_per_atom": 17, "band_gap_eV": 0.0, "magnetic_order": "ferrimagnetic"}, "notes_on_the_results": {"notes": ["It is a half-metal in HSE06: the minority spin has a gap of 2.80 eV, with the Fermi level about 1.4 eV above the gap's lower edge.", "In r²SCAN+U it is a half-metal too.", "The remaining notes are on the crystal's structure and ground state.", "The Fe ions lie on a symmetry axis and, by a rough count from the net moment, may have their d level partly filled, and no run started from a Jahn–Teller distortion that alternates from ion to ion. So r²SCAN+U could have missed a gap that needs such a distortion, or an order of the orbitals or charges.", "The crystal comes out as a metal with its U, which suits insulators: a U favours moments, and an order of charges or orbitals that would open a gap can be missed."]}, "run_times": {"this_property": ["HSE06 single point with band energies, 2 runs (25 atoms, 50 k-points, bands at 10 k-points, spin-polarised): 13 to 16 min each on 16 vCPUs (AMD EPYC).", "PBEsol+U single point, 6 runs (25 atoms, 16 k-points, spin-polarised): 10 to 19 s each on 4 vCPUs (AMD EPYC), summing to 93 s.", "PBEsol+U search for the lowest filling of the orbitals (25 atoms, 16 k-points, spin-polarised, light settings): 14 s on 4 vCPUs (AMD EPYC).", "Together these used 7.9 vCPU-hours."]}}